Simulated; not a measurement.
{"formula": "C18H15Cl6NO5", "space_group": "P1", "property": "Bader charges", "method": {"name": "r²SCAN+rVV10, with Bader's analysis of the density", "program": "our DFT code", "known_error": "In our tests on over 100 crystals, our DFT code's and VASP's mean charges of an element differed by 0.01 e in the median, and by about 0.3 e at most, in perchlorates, where our DFT code's match a calculation with all the electrons."}, "notes": ["Sites are numbered by element in the order of the structure's list, and are given only where an element's atoms differ by 0.05 e or more.", "A Bader charge is not an oxidation state: in a salt it's usually smaller, and in an alloy it also counts how the atoms share the space.", "Our own script averages the atoms' charges, and gives any maximum of the density on a bond between two like atoms of a non-metal or metalloid to those atoms.", "The remaining notes are on the crystal's structure and ground state.", "In a crystal of molecules, the gap in r²SCAN+rVV10 was typically 35 to 45% narrower than by G₀W₀ in our tests."], "structure": {"cell": {"a": 7.177, "b": 7.045, "c": 10.805, "alpha": 99.06, "beta": 104.46, "gamma": 100.96}, "sites": [["C", "1a", 0, 0, 0], ["C", "1a", -0.0185, 0.4818, 0.5849], ["C", "1a", 0.0092, 0.4897, 0.7168], ["C", "1a", 0.0354, 0.9956, 0.8668], ["C", "1a", 0.0389, 0.0082, 0.2683], ["C", "1a", 0.0664, 0.0181, 0.4015], ["C", "1a", 0.1421, 0.5455, 0.5392], ["C", "1a", 0.1994, 0.0719, 0.2221], ["C", "1a", 0.1969, 0.5631, 0.8093], ["C", "1a", 0.2544, 0.0897, 0.4901], ["C", "1a", 0.3293, 0.6195, 0.6286], ["C", "1a", 0.3562, 0.6297, 0.7614], ["C", "1a", 0.3884, 0.1423, 0.3122], ["C", "1a", 0.3805, 0.6374, 0.1729], ["C", "1a", 0.4156, 0.1501, 0.4441], ["C", "1a", 0.408, 0.6362, 0.037], ["C", "1a", 0.5419, 0.4978, 0.018], ["C", "1a", 0.8693, 0.1423, 0.0161], ["H", "1a", 0.1018, 0.1443, 0.8595], ["H", "1a", 0.1372, 0.9023, 0.8555], ["H", "1a", 0.11, 0.4871, 0.9641], ["H", "1a", 0.2815, 0.7319, 0.1896], ["H", "1a", 0.3147, 0.4881, 0.1796], ["H", "1a", 0.4842, 0.7849, 0.0338], ["H", "1a", 0.504, 0.6909, 0.8273], ["H", "1a", 0.5218, 0.6934, 0.2485], ["H", "1a", 0.562, 0.203, 0.5128], ["H", "1a", 0.6015, 0.1674, 0.9611], ["H", "1a", 0.8096, 0.4768, 0.0752], ["H", "1a", 0.8354, 0.4266, 0.5161], ["H", "1a", 0.8965, 0.936, 0.789], ["H", "1a", 0.8909, 0.948, 0.2026], ["H", "1a", 0.9267, 0.8526, 0.0072], ["O", "1a", 0.1886, 0.0687, 0.0948], ["O", "1a", 0.4789, 0.3266, 0.9553], ["O", "1a", 0.681, 0.0615, 0.9611], ["O", "1a", 0.7295, 0.5795, 0.0805], ["O", "1a", 0.9391, 0.3179, 0.0696], ["N", "1a", 0.2177, 0.5763, 0.9403], ["Cl", "1a", 0.104, 0.5289, 0.3737], ["Cl", "1a", 0.293, 0.1073, 0.6554], ["Cl", "1a", 0.5328, 0.6997, 0.5759], ["Cl", "1a", 0.5914, 0.2195, 0.2579], ["Cl", "1a", 0.8045, 0.4085, 0.7699], ["Cl", "1a", 0.864, 0.939, 0.4551]], "relaxed_in": "r²SCAN+rVV10", "starting_structure": "a measured one from the Crystallography Open Database"}, "values": {"mean_charges_e": {"C": 0.34, "H": 0.17, "O": -1.23, "N": -1.26, "Cl": -0.23}, "charges_of_unlike_sites_e": {"C1": 0.5, "C2": 0.07, "C3": 0.07, "C4": -0.02, "C5": 0.04, "C6": 0.12, "C7": 0.12, "C8": 0.58, "C9": 0.51, "C10": 0.12, "C11": 0.11, "C12": 0.04, "C13": 0.09, "C14": -0.02, "C15": 0.07, "C16": 0.43, "C17": 1.66, "C18": 1.68, "H1": 0.05, "H2": 0.06, "H3": 0.45, "H4": 0.04, "H5": 0.05, "H6": 0.07, "H7": 0.08, "H8": 0.05, "H9": 0.1, "H10": 0.66, "H11": 0.66, "H12": 0.1, "H13": 0.05, "H14": 0.09, "H15": 0.08, "O1": -1.15, "O2": -1.25, "O3": -1.24, "O4": -1.24, "O5": -1.26}, "mean_basin_volumes_Å3": {"C": 8.7, "H": 5.4, "O": 15.9, "N": 12.8, "Cl": 29.1}}, "ground_state": {"method": "r²SCAN+rVV10", "program": "our DFT code", "energy_above_hull_meV_per_atom": 242, "magnetic_order": "none"}, "run_times": {"this_property": ["Our DFT code, r²SCAN+rVV10 single point with Bader charges (45 atoms, 84 k-points): 36 s on 16 vCPUs (AMD EPYC)."]}}